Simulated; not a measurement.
{"formula": "CsMn2P6O18", "space_group": "P-1", "property": "electric field gradients and quadrupole couplings", "method": {"name": "r²SCAN+U (U = 1.7 eV on Mn)", "program": "dft", "known_error": "In our tests on 74 crystals, none a known magnet or with a U, 83 quadrupole couplings lay typically 10% from the measured ones, but small ones can be far off, and in four salts with nearly degenerate d orbitals Fe's Mössbauer splittings were mostly 1.6 to 3 times too large."}, "notes": ["The gradients are for atoms at rest. Vzz is the tensor's principal value of largest size. A coupling is the size of eQVzz/h, for the isotope's tabulated quadrupole moment Q (Stone, IAEA, INDC(NDS)-0833, 2021). A site's number counts its element's sites in the structure's order.", "The gradients are those of the magnetic state, whose order, uneven filling of the orbitals or slight distortion can give a site a gradient or an asymmetry that the structure's symmetry forbids. Where it makes a site's atoms differ, the largest is given. An NQR line leaves out the hyperfine field of that order, which would split it.", "The remaining notes are on the crystal's structure and ground state.", "In our tests on oxides of divalent Mn or Ni, the gap in r²SCAN with a U was mostly too narrow, by up to 1.8 eV.", "r²SCAN+U can choose the wrong magnetic order, or give one to a crystal that really has none."], "caution": "The crystal's structure or ground state is in some doubt; see the notes after the results.", "values": {"sites": {"Cs": {"Vzz_1e21_V_per_m2": 6.48, "asymmetry": 0.31, "isotope": "133Cs", "quadrupole_coupling_size_MHz": 0.537, "highest_NQR_line_MHz": 0.114}, "Mn1": {"Vzz_1e21_V_per_m2": -4.8, "asymmetry": 0.14, "Vzz_axis": "at 84° to its shortest bond (to O)", "isotope": "55Mn", "quadrupole_coupling_size_MHz": 38.3, "highest_NQR_line_MHz": 11.5}, "Mn2": {"Vzz_1e21_V_per_m2": 3.68, "asymmetry": 0.67, "Vzz_axis": "towards a neighbouring O", "isotope": "55Mn", "quadrupole_coupling_size_MHz": 29.4, "highest_NQR_line_MHz": 8.2}, "P1": {"Vzz_1e21_V_per_m2": -6.06, "asymmetry": 0.58}, "P2": {"Vzz_1e21_V_per_m2": -8.53, "asymmetry": 0.4}, "P3": {"Vzz_1e21_V_per_m2": -6.68, "asymmetry": 0.45}, "O1": {"Vzz_1e21_V_per_m2": 14.0, "asymmetry": 0.41, "isotope": "17O", "quadrupole_coupling_size_MHz": 8.7, "highest_NQR_line_MHz": 2.53}, "O2": {"Vzz_1e21_V_per_m2": 8.29, "asymmetry": 0.38, "isotope": "17O", "quadrupole_coupling_size_MHz": 5.13, "highest_NQR_line_MHz": 1.5}, "O3": {"Vzz_1e21_V_per_m2": 8.91, "asymmetry": 0.13, "isotope": "17O", "quadrupole_coupling_size_MHz": 5.51, "highest_NQR_line_MHz": 1.65}, "O4": {"Vzz_1e21_V_per_m2": 8.46, "asymmetry": 0.47, "isotope": "17O", "quadrupole_coupling_size_MHz": 5.24, "highest_NQR_line_MHz": 1.51}, "O5": {"Vzz_1e21_V_per_m2": 13.4, "asymmetry": 0.44, "isotope": "17O", "quadrupole_coupling_size_MHz": 8.31, "highest_NQR_line_MHz": 2.41}, "O6": {"Vzz_1e21_V_per_m2": 9.76, "asymmetry": 0.52, "isotope": "17O", "quadrupole_coupling_size_MHz": 6.04, "highest_NQR_line_MHz": 1.73}, "O7": {"Vzz_1e21_V_per_m2": 13.8, "asymmetry": 0.38, "isotope": "17O", "quadrupole_coupling_size_MHz": 8.57, "highest_NQR_line_MHz": 2.5}, "O8": {"Vzz_1e21_V_per_m2": 9.48, "asymmetry": 0.57, "isotope": "17O", "quadrupole_coupling_size_MHz": 5.87, "highest_NQR_line_MHz": 1.67}, "O9": {"Vzz_1e21_V_per_m2": 7.77, "asymmetry": 0.31, "isotope": "17O", "quadrupole_coupling_size_MHz": 4.81, "highest_NQR_line_MHz": 1.42}}}, "structure": {"cell": {"a": 5.22, "b": 8.868, "c": 9.16, "alpha": 89.13, "beta": 74.66, "gamma": 74.64}, "sites": [["Cs", "1a", 0, 0, 0], ["Mn", "1e", 0.5, 0.5, 0], ["Mn", "1f", 0.5, 0, 0.5], ["P", "2i", 0.0497, 0.5439, 0.793], ["P", "2i", 0.0941, 0.7614, 0.542], ["P", "2i", 0.4944, 0.2558, 0.7531], ["O", "2i", 0.1447, 0.6033, 0.6307], ["O", "2i", 0.1576, 0.6102, 0.9051], ["O", "2i", 0.1877, 0.2004, 0.4782], ["O", "2i", 0.1901, 0.8815, 0.6079], ["O", "2i", 0.1915, 0.361, 0.7597], ["O", "2i", 0.257, 0.4353, 0.1701], ["O", "2i", 0.3144, 0.6828, 0.3847], ["O", "2i", 0.4362, 0.7047, 0.1045], ["O", "2i", 0.4999, 0.0902, 0.7274]], "relaxed_in": "r²SCAN+U (U = 1.7 eV on Mn)", "starting_structure": "a calculated one from the Materials Project"}, "ground_state": {"method": "r²SCAN+U", "program": "dft", "energy_above_hull_meV_per_atom": 1, "magnetic_order": "antiferromagnetic"}, "notes_on_the_results": {"notes": ["By Löwdin's projections, Mn1's d orbitals hold 4.93 electrons, and dxy + dx²−y² − (dxz + dyz)/2 − dz² is −0.42, with z along the axis of Vzz; Mn2's d orbitals hold 5.16 electrons, and dxy + dx²−y² − (dxz + dyz)/2 − dz² is +0.04, with z along the axis of Vzz. These counts move charge from anions to cations, so they compare only between sites with like neighbours, and to about 0.03 electron. A positive imbalance makes Vzz more positive, but uneven p orbitals, which aren't counted, often outweigh it.", "The remaining notes are on the crystal's structure and ground state.", "The crystal's relaxation began in space group P1 with 27 atoms in the primitive cell, and ended within 0.03 Å of the higher symmetry of space group P-1.", "The electrons with a U may settle in several states, and this is the lowest that a search found in this cell."]}, "run_times": {"this_property": ["r²SCAN+U single point with electric field gradients (54 atoms, 64 k-points, spin-polarised): 4.4 min on 16 vCPUs (Intel Xeon).", "r²SCAN+U single point (54 atoms, 64 k-points, spin-polarised): 5.0 min on 16 vCPUs (Intel Xeon).", "Together these used 2.5 vCPU-hours."]}}